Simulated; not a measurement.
{"formula": "Nd4InSbS9", "space_group": "P4_32_12", "property": "a calculation that gave no result", "of": "relaxed structure and ground state", "method": {"name": "vdW-DF3-opt2", "program": "VASP 6.6.1", "in_general": "The crystal is relaxed with density functional theory in VASP, a plane-wave PAW code, using vdW-DF3-opt2, a nonlocal van der Waals functional, with spin. DFT starts from a learned potential's guess (PET-MAD or PET-OMat) where that lies near the starting structure, and from the starting structure too where the guess goes far. A few collinear magnetic orders are tried wherever a moment survives, and the relaxation keeps the starting symmetry unless such an order lowers it. All this is at 0 K, for perfectly ordered crystals, without zero-point energy, spin–orbit coupling or a Hubbard U. VASP gives the energies, forces and stresses, and our own optimiser moves the atoms and the cell, with the stress corrected for the finite cutoff."}, "notes": ["Its times may leave out other runs that it had begun."], "structure": {"relaxed_in": null, "starting_structure": "a measured one from the Crystallography Open Database", "before_relaxation": {"space_group": "P4_32_12", "cell": {"a": 10.072, "c": 27.829}, "sites": [["Nd", "8b", 0.0016, 0.233, 0.3007], ["Nd", "8b", 0.0103, 0.3494, 0.4472], ["Nd", "8b", 0.0562, 0.7277, 0.5924], ["Nd", "8b", 0.0597, 0.2756, 0.5883], ["In", "8b", 0.013, 0.7957, 0.4531], ["Sb", "8b", 0.0092, 0.1414, 0.8054], ["S", "4a", 0.193, 0.193, 0], ["S", "4a", 0.8165, 0.8165, 0], ["S", "8b", 0.001, 0.4967, 0.7814], ["S", "8b", 0.0036, 0.6021, 0.401], ["S", "8b", 0.0047, 0.9904, 0.3989], ["S", "8b", 0.0099, 0.1771, 0.7112], ["S", "8b", 0.02, 0.812, 0.7003], ["S", "8b", 0.1766, 0.7015, 0.8736], ["S", "8b", 0.1899, 0.2981, 0.372], ["S", "8b", 0.1975, 0.7934, 0.9943]]}}, "notes_on_the_results": {"notes": ["It was stopped before it finished."]}, "run_times": {"this_calculation": ["The learned potential PET-OMat, first guess at the structure, which DFT may not use (120 atoms): 18 s on 4 vCPUs (Intel Xeon).", "VASP, vdW-DF3-opt2 single point, 2 runs (120 atoms): 2.4 h (4 k-points, spin-polarised, light settings) and 4.5 h (18 k-points) on 32 vCPUs (AMD EPYC).", "The learned potential PET-OMat, finite-difference Hessian to precondition DFT's relaxation (120 atoms): 26 s on 4 vCPUs (Intel Xeon).", "VASP, vdW-DF3-opt2 relaxation (120 atoms, 4 k-points, 4 steps): 4.0 h on 32 vCPUs (AMD EPYC).", "VASP, vdW-DF3-opt2 single point with band energies, unfinished, 2 runs (120 atoms): 10 h (9 k-points) and 10 h (18 k-points) on 32 vCPUs (AMD EPYC).", "Together these used 986 vCPU-hours."]}}